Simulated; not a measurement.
{"formula": "SrSn2As2", "space_group": "R-3m", "property": "shifts of the vibrations at Γ with pressure", "method": {"name": "harmonic modes at Γ, from force constants by displacements in r²SCAN+rVV10, in cells with 2% less and more volume, with the shape and atoms relaxed", "program": "The DFT code, with our own scripts for the modes and their slopes", "known_error": "In our only test on a metal, Sb, the slope was nearly twice the measured one, while in 14 insulators without moments, half of 62 measured slopes, all under 10 cm⁻¹ per GPa, were met within 0.4."}, "notes": ["A Grüneisen parameter is −d ln ν/d ln V, and a slope is that times the frequency over the bulk modulus, both at zero pressure and 0 K.", "In our tests, two codes' Grüneisen parameters differed by up to 0.15 for lines above 170 cm⁻¹, and mostly by up to 0.4 for those from 90 to 150, and none under 90 was compared. For a line near 90 cm⁻¹ that pressure softens fast, they were −5.9 and −4.4.", "In our tests on 20 non-magnetic metals in r²SCAN, 1.5 times the k-points along each axis changed the highest line's Grüneisen parameter by 3% or less in 18, and by 10 and 14% in the other two.", "The k-points can move a metal's low modes far: in our tests a denser mesh raised one by half in one metal, and made a large imaginary one real in another.", "The values leave out spin–orbit coupling."], "caution": "Some of these results are doubtful; see the notes after them.", "structure": {"cell": {"a": 4.225, "c": 26.698}, "sites": [["Sr", "3a", 0, 0, 0], ["Sn", "6c", 0, 0, 0.2088], ["As", "6c", 0, 0, 0.4072]], "relaxed_in": "r²SCAN+rVV10", "starting_structure": "a measured one from the Crystallography Open Database"}, "values": {"highest_mode_slope_cm-1_per_GPa": 2.8, "highest_mode_gruneisen_parameter": 0.67, "least_gruneisen_parameter_of_modes_from_50_cm-1": 0.67, "modes": [{"frequency_cm-1": 64, "symmetry": "Eg", "allowed_in": "Raman", "gruneisen_parameter": 2.9, "slope_cm-1_per_GPa": 4.0, "kinetic_energy_and_motion": "Sn 80%, As 20%"}, {"frequency_cm-1": 92, "symmetry": "A1g", "allowed_in": "Raman", "gruneisen_parameter": 2.6, "slope_cm-1_per_GPa": 5.1, "kinetic_energy_and_motion": "Sn 64%, As 36%"}, {"frequency_cm-1": 93, "symmetry": "Eu", "allowed_in": "infrared", "gruneisen_parameter": 1.3, "slope_cm-1_per_GPa": 2.5, "kinetic_energy_and_motion": "Sr 68%, Sn 32%"}, {"frequency_cm-1": 134, "symmetry": "A2u", "allowed_in": "infrared", "gruneisen_parameter": 1.3, "slope_cm-1_per_GPa": 3.8, "kinetic_energy_and_motion": "Sr 79%, Sn 20%"}, {"frequency_cm-1": 161, "symmetry": "Eg", "allowed_in": "Raman", "gruneisen_parameter": 1.1, "slope_cm-1_per_GPa": 3.9, "kinetic_energy_and_motion": "As 80%, Sn 20%; stretches Sn–As"}, {"frequency_cm-1": 161, "symmetry": "Eu", "allowed_in": "infrared", "gruneisen_parameter": 1.2, "slope_cm-1_per_GPa": 4.2, "kinetic_energy_and_motion": "As 68%, Sn 18%; stretches Sn–As"}, {"frequency_cm-1": 168, "symmetry": "A2u", "allowed_in": "infrared", "gruneisen_parameter": 0.9, "slope_cm-1_per_GPa": 3.1, "kinetic_energy_and_motion": "As 67%, Sn 30%; stretches Sn–As"}, {"frequency_cm-1": 195, "symmetry": "A1g", "allowed_in": "Raman", "gruneisen_parameter": 0.67, "slope_cm-1_per_GPa": 2.8, "kinetic_energy_and_motion": "As 64%, Sn 36%; stretches Sn–As"}], "bulk_modulus_GPa": 47, "percent_change_of_axes_for_1_percent_of_volume": {"a": 0.24, "c": 0.52}}, "ground_state": {"method": "r²SCAN+rVV10", "program": "dft", "energy_above_hull_meV_per_atom": 0, "magnetic_order": "none"}, "notes_on_the_results": {"notes": ["If it's really a metal, free electrons largely hide the infrared lines.", "A separate calculation of its harmonic spectrum, by frozen waves, found no imaginary mode at its own wavevectors.", "The remaining notes are on the crystal's structure and ground state.", "The ground state's bands, in r²SCAN+rVV10, touch or overlap only slightly, and that functional can close a real gap."]}, "run_times": {"this_property": ["r²SCAN+rVV10 relaxation in a fixed cell, 5 runs (5 atoms, 722 k-points): from 5 s (1 step) to 8 s (4 steps) on 16 vCPUs (AMD EPYC), summing to 32 s.", "r²SCAN+rVV10 finite-difference Γ-point phonons with their ground state, 3 runs (5 atoms, 722 k-points): 73 s to 1.8 min each on 16 vCPUs, summing to 4.4 min.", "Together these used 79 vCPU-minutes."]}}